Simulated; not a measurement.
{"formula": "Rb2CuMgCl5", "space_group": "Cmc2_1", "property": "effective masses", "method": {"name": "r²SCAN+rVV10 without spin–orbit coupling or phonons, as the bare bands' conductivity masses, averaged over each edge's carriers at 300 K", "program": "The DFT code and BoltzTraP2 26.3.1", "known_error": "We have no test on bands as narrow as its holes', whose masses depend strongly on the functional, and whose real carriers often hop as small polarons, while in our tests the electrons' masses of 12 semiconductors were 8% off HSE06's."}, "notes": ["A carrier's mass is the harmonic mean over directions.", "The distance to the next band is the least at one k-point, among the states within 0.1 eV of the edge.", "Values are capped at 50 mₑ. A heavier mass is only rough, and the interpolation's noise can make it far too light.", "Coordinates of k are in the reciprocal axes of the conventional cell.", "The remaining notes are on the crystal's structure and ground state.", "r²SCAN binds monovalent Cu in halides too weakly against divalent Cu and the metal, by 0.3 to 0.5 eV for each Cu atom in our tests against measurement. So it makes the real CuCl, CuBr and CuI unstable, and halides with less Cu too stable.", "r²SCAN+rVV10 puts Cu's and Ag's filled d levels too high, so such a compound's gap is typically 1 to 2 eV too narrow, and can close."], "values": {"electron_mass_mₑ": 0.43, "electron_masses_by_direction_mₑ": {"along a": 0.37, "along c": 0.45, "along b": 0.48}, "electron_density_of_states_mass_mₑ": 0.43, "effective_density_of_conduction_states_at_300_K_per_cm3": 7e+18, "conduction_bottom_at": "Γ", "distance_to_the_next_conduction_band_eV": 0.84, "hole_mass_mₑ": 4.6, "hole_masses_by_direction_mₑ": {"along a": 1.6, "along c": 23, "along b": "over 50"}, "hole_density_of_states_mass_mₑ": 7.3, "effective_density_of_valence_states_at_300_K_per_cm3": 5e+20, "valence_top_at": "zone-boundary point k = (0, 1, 0)", "distance_to_the_next_valence_band_eV": 0.0}, "structure": {"cell": {"a": 3.898, "b": 18.761, "c": 12.812}, "sites": [["Rb", "4a", 0, 0.1168, 0], ["Rb", "4a", 0, 0.1292, 0.3825], ["Cu", "4a", 0, 0.4423, 0.2469], ["Mg", "4a", 0, 0.2075, 0.6769], ["Cl", "4a", 0, 0.0729, 0.6548], ["Cl", "4a", 0, 0.2887, 0.0475], ["Cl", "4a", 0, 0.3053, 0.3103], ["Cl", "4a", 0, 0.3362, 0.6896], ["Cl", "4a", 0, 0.4975, 0.3996]], "relaxed_in": "r²SCAN+rVV10", "starting_structure": "a calculated one from the Alexandria database"}, "ground_state": {"method": "r²SCAN+rVV10", "program": "dft", "energy_above_hull_meV_per_atom": 43, "magnetic_order": "none"}, "notes_on_the_results": {"notes": ["The valence band comes within 0.02 eV of its top at Γ too.", "Holes, whose edge lies at the zone-boundary point k = (0, 1, 0): 1.63 mₑ along a, 22.7 along c and 4900 along b, with a harmonic mean of 4.56. Their band comes within 0.02 eV of that edge at Γ, where the gap counts as direct. Their density-of-states mass, with all bands and valleys, is 7.33 mₑ. At the edge's own wavevector, the next band lies 0.04 eV lower. Among the states within 0.1 eV of the edge, that vertical distance falls to zero."]}, "run_times": {"this_property": ["r²SCAN+rVV10 single point with band energies, 5 runs (18 atoms, 20 k-points): from 6 s (bands at 34 k-points) to 44 s (bands at 320 k-points) on 16 vCPUs, summing to 1.9 min.", "r²SCAN+rVV10 single point with band energies, 2 runs (18 atoms, 20 k-points): 22 s (bands at 1 k-point) and 32 s (bands at 9 k-points) on 4 vCPUs (Intel Xeon).", "BoltzTraP2, band interpolation and Boltzmann transport (18 atoms, 6 bands, 206 irreducible k-points): 6 s on 4 vCPUs (AMD EPYC).", "Together these used 34 vCPU-minutes."]}}